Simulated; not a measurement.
{"fragment": "RhH(PF3)4", "formula": "RhP4HF12", "face": "RhAl(110)", "about": "Part of a network of reactions for the thermal atomic layer deposition of RhAl on itself. The slab was cut from the crystal at rev-vdW-DF2's lattice (a = 2.990 Å), and is 6.4 Å thick, with its lowest 50% of atoms held and Al and Rh outermost. In rev-vdW-DF2 it had the lowest surface energy of 8 endings of 5 low-index faces that aren't polar, each in its smallest cell, at chemical potentials midway between those of the film's equilibria with its two neighbouring solids. In rev-vdW-DF2's tests of this slab with Cl, CO and an adatom, a finer k-mesh than the energies' moved an energy of adsorption by up to 0.04 eV (2.3%), a wider cell (where the site was the same) by 0.009 eV (0.5%), and more held layers by 0.06 eV (3.7%), where the percentages are of those energies' mean size.", "method": "Plane-wave PAW DFT. rev-vdW-DF2 made the structures and vibrations, from starts that learned potentials proposed, and r²SCAN+rVV10, optB88-vdW and RPBE are single points on those structures. optB88-vdW is close kin to rev-vdW-DF2, so their agreement shows little, and RPBE has no dispersion, so it binds large fragments too weakly. A star marks what is adsorbed. Each fragment is alone in its cell on a clean face, where a film that grows is crowded and rough. Energies are electronic, with no zero-point energy unless they say so. The slab is Al56Rh56, with its lowest 56 atoms held, in a cell of 1.77 nm² by 27.5 Å, with a dipole correction. Its k-mesh is 2×2 shifted for structures and 2×2 shifted for energies, which are extrapolated from a Gaussian smearing of 0.2 eV. Each energy had a search for lower electronic states. rev-vdW-DF2's also tested for a magnet, and the other methods have spin only where it found one. Free molecules and solids were relaxed in rev-vdW-DF2 too, in cells and meshes of their own, and each method has one cutoff for them and the slab. Atoms count as bonded within 1.22 times the sum of their covalent radii plus 0.1 Å, and hollows of different stacking aren't told apart. Wavenumbers are with the slab held still, so by the reduced mass the stretch of a bond to one of its atoms is too low, by up to about half where that atom is much the lighter.", "search": "The learned potential PET-MAD relaxed 112 starts, which were made by bringing the free molecule down onto the face, so a form that lies behind a barrier isn't among them. It then tried 96 changes to the lowest. Another learned potential relaxed 144 more starts. DFT relaxed 4 of the proposed structures. Its metal stayed off the slab. ", "known_errors": ["Against 9 binding energies of H, O and small molecules on Ru, Rh and Ir, derived from measurements, the mean absolute error was 0.33 eV (29% of the mean size) in rev-vdW-DF2, 0.49 (43%) in r²SCAN+rVV10, 0.33 (29%) in optB88-vdW and 0.29 (25%) in RPBE. In rev-vdW-DF2, all of them were too strong. RPBE's error is mostly that of NH₃ and two alkanes, which it binds too weakly or not at all. In rev-vdW-DF2, 7 differences between them of over 0.2 eV (0.61 on average) were 25% off, and 100% had the right sign. So rev-vdW-DF2 missed our pass mark (0.2 eV and 25%, with differences under 50% off and 85% right in sign). Trends between faces are barely tested. No measured case had a halogen, a precursor or a large ligand, or was on Mo or a compound.", "In all 26 whole reactions that were checked against tabulated enthalpies (of metal halides, carbonyls and RuO₄), all four methods put the way from the gaseous precursor to the film too far uphill, by a mean 1.6 to 1.9 eV a molecule (47% to 57% of the mean size). Their spread doesn't show this error, and how it's shared among the steps is unknown.", "A random 75 early fragments were searched again, about three times as hard and from another seed. In rev-vdW-DF2 that found a state over 0.1 eV lower (3% of a mean formation energy) in 6 of them, by at most 0.8 eV. The larger ones among them had had about 50 to 65 starts on PET-MAD, where later ones have 112."], "adsorption_energy_eV": {"reaction": "RhH(PF3)4(g) → RhH(PF3)4*", "rev-vdW-DF2": -0.58, "r²SCAN+rVV10": -0.72, "optB88-vdW": -0.78, "RPBE": 0.34, "range": "1.12 eV, 185% of their mean size (0.20 eV without RPBE)", "signs": "differ, but only by RPBE's"}, "formation_energy_eV": {"reaction": "Rh(solid) + 12 HF(g) + 4 PH3(g) → RhH(PF3)4* + 11.5 H2(g)", "rev-vdW-DF2": -8.07, "r²SCAN+rVV10": -9.08, "optB88-vdW": -8.78, "RPBE": -5.26, "range": "3.82 eV, 49% of their mean size (1.01 eV without RPBE)", "signs": "agree"}, "desorption": {"about": "Whole, by detailed balance with an ideal gas, assuming that every collision sticks with no barrier, on 15 sites a nm². It may react sooner. The adsorbate's atoms vibrate harmonically on a rigid slab, with imaginary modes and those under 50 cm⁻¹ raised to that, which understates the entropy of what is loosely bound.", "°C": [200, 300, 400], "rev-vdW-DF2_zero_point_change_on_adsorbing_eV": -0.0, "free_energy_of_adsorption_at_10_Pa_eV": {"rev-vdW-DF2": [0.8, 1.08, 1.35], "r²SCAN+rVV10": [0.66, 0.93, 1.21], "optB88-vdW": [0.6, 0.88, 1.15]}, "log10_rate_constant_per_s": {"rev-vdW-DF2": [12.1, 13.0, 13.6], "r²SCAN+rVV10": [10.6, 11.8, 12.5], "optB88-vdW": [10.0, 11.2, 12.1], "range": [2.1, 1.8, 1.5]}, "unbound_at_this_structure_or_too_weakly_bound_for_a_rate_in": ["RPBE"]}, "in_rev-vdW-DF2": {"bonded": "no bond to the slab", "bonds_to_the_slab_Å": "none, and the nearest contact is 2.83 Å", "own_bonds_Å": {"Rh1–P3": 2.23, "F2–P3": 1.58, "P3–F4": 1.58, "P3–F5": 1.58, "Rh1–P7": 2.23, "F6–P7": 1.58, "P7–F8": 1.58, "P7–F9": 1.58, "Rh1–P11": 2.25, "F10–P11": 1.57, "P11–F12": 1.57, "P11–F13": 1.57, "Rh1–P15": 2.23, "F14–P15": 1.58, "P15–F16": 1.58, "P15–F17": 1.58, "Rh1–H18": 1.64}, "bader_charge_e": -0.17, "bader_charges_e": {"Rh1": -0.14, "F2": -0.81, "P3": 2.41, "F4": -0.81, "F5": -0.79, "F6": -0.79, "P7": 2.41, "F8": -0.81, "F9": -0.81, "F10": -0.79, "P11": 2.44, "F12": -0.79, "F13": -0.79, "F14": -0.81, "P15": 2.41, "F16": -0.79, "F17": -0.81}, "work_function_eV": {"clean": 5.02, "with_it": 4.89}, "largest_move_of_a_slab_atom_Å": 0.03, "wavenumbers_cm-1": "3 6 12 20 26 27 27 37 39 42 46 47 61 61 63 154 158 158 189 189 191 198 206 206 254 255 275 335 339 339 346 347 358 358 360 471 471 479 497 645 647 784 786 806 807 814 815 817 819 841 857 858 880 1744", "poses_and_their_eV_above_it_on_the_structures_mesh": [["no bond to the slab", 0.0], ["no bond to the slab", 0.03]], "structure_Å": "Rh1 0.00 0.00 4.31; F2 -2.35 -2.09 3.26; P3 -0.97 -1.99 4.02; F4 -0.21 -3.13 3.23; F5 -1.37 -2.84 5.30; F6 3.14 0.25 5.30; P7 2.20 0.19 4.02; F8 2.99 -0.92 3.22; F9 2.79 1.45 3.27; F10 -1.36 -0.06 7.33; P11 0.01 -0.02 6.56; F12 0.68 1.18 7.33; F13 0.74 -1.20 7.31; F14 -2.63 1.74 3.28; P15 -1.25 1.83 4.06; F16 -1.77 2.59 5.34; F17 -0.67 3.08 3.28; H18 0.00 0.00 2.67"}, "run_times": ["a search for a fragment's poses with the learned potential PET-MAD (130 atoms): 928 s on 16 vCPUs (AMD EPYC).", "relaxations with a learned potential, and not DFT (130 atoms): 31 s on one shared H100.", "rev-vdW-DF2 relaxation of a slab, 5 runs (112 to 130 atoms): 67 to 1,561 s each on 16 vCPUs (AMD EPYC, Intel Xeon).", "rev-vdW-DF2 single point on a slab, with a search for lower electronic states, 3 runs (112 to 130 atoms): 45 to 396 s each on 16 vCPUs (AMD EPYC).", "r²SCAN+rVV10 single point on a slab, with a search for lower electronic states, 2 runs (112 to 130 atoms): 139 to 223 s each on 16 vCPUs (AMD EPYC).", "optB88-vdW single point on a slab, with a search for lower electronic states, 2 runs (112 to 130 atoms): 38 to 85 s each on 16 vCPUs (AMD EPYC, Intel Xeon).", "RPBE single point on a slab, with a search for lower electronic states, 2 runs (112 to 130 atoms): 48 to 95 s each on 16 vCPUs (AMD EPYC, Intel Xeon).", "rev-vdW-DF2 force constants of an adsorbate by finite differences in the DFT code, 3 runs (130 atoms): 912 to 1,512 s each on 16 vCPUs (AMD EPYC, Intel Xeon)."]}